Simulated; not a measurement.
{"material": "amorphous SiO₂/largely crystalline HfO₂ with an oxide layer of 75% Ti and 25% Te", "family": "dipole layers between amorphous silica and largely crystalline hafnia", "design": {"dopant": "Ti", "codopant": "Te", "share": 25}, "added_cations_1e14_per_cm2": {"Te": 1.81, "Ti": 5.44}, "method": "Learned potentials made this structure. NEP89 quenched the two films, and PET-MAD relaxed them, and then, with every mass set to 25 u, melted the middle of the stack at 5000 K, held it at 3200 K for 4.5 ps, cooled it to 1400 K in 9 ps and then to 100 K, and relaxed it. r²SCAN at 500 eV (PAW, Γ point, dipole correction) then relaxed it for up to 12 steps, towards 0.12 eV/Å. Atoms tagged 0 stayed where the potentials put them, and those tagged 2 moved as one body. The undoped stacks' and crystalline oxides' values were calculated beforehand in the DFT code, with the same PAW files. A threshold shift is the vacuum step of a blank, which is the same stack with a layer of HfO₂, less this stack's.", "check_against_measurements": "This method missed its check: for six elements, differences between mean shifts were 0.32 V off, where 0.25 was allowed and predicting no change gives 0.44. That supports a large change's direction, and not its size. The other quantities are unchecked. No measured shift was compared for Te. Measured with Ti alone, in other stacks: about +0.25 V for 1 nm of its oxide (Maeng et al., Applied Physics Letters 96, 082905, 2010).", "limits": "There is no silicon channel, gate metal or fixed charge, and the layer was put at the interface by hand. The potentials have no explicit long-range electrostatics. PET-MAD's energies favour large dipoles more than r²SCAN's do, so it probably exaggerates differences between layers. The slab's free faces can set its gap. The melt's height is fixed by an assumed volume for each oxide, which the added thickness mostly repeats.", "note": "This is one small glass. Its step scatters from glass to glass by 0.6 to 1.2 V, depending on the layer, so only the mean of many is a prediction. A state's shares are as the DFT code divides it among the atoms, and another division would give other shares.", "zero_of_the_shifts": "The blank only adds HfO₂ to HfO₂, which should shift nothing, yet its vacuum step lies 0.26 ± 0.05 V from that of the stack with no layer, for an unknown cause. So the zero of these shifts is unsure by about that much, and those from the blank were mostly more negative than the measured ones.", "threshold_shift_of_all_cells_V": {"mean": -0.373, "standard_error": 0.063, "cells": 126, "mean_from_the_stack_with_no_layer": -0.104}, "r2SCAN": {"vacuum_step_hafnia_less_silica_eV": -2.482, "slab_gap_eV": 0.21, "highest_filled_state_shares": {"Si": 0.06, "O": 0.94, "Hf": 0.0, "Ti": 0.0, "Te": 0.0}, "lowest_empty_state_shares": {"Si": 0.0, "O": 0.18, "Hf": 0.01, "Ti": 0.8, "Te": 0.0}, "threshold_shift_V": 0.882, "largest_force_left_eV_per_angstrom": 0.299, "dopants": {"Te": {"effective_coordination_number": 3.0, "oxygen_bond_angstrom": 1.867, "share_of_its_oxygens_on_Si": 0.33, "share_of_its_oxygens_on_Hf": 0.17}, "Ti": {"effective_coordination_number": 4.45, "oxygen_bond_angstrom": 1.889, "share_of_its_oxygens_on_Si": 0.24, "share_of_its_oxygens_on_Hf": 0.43}}, "Si_O_Si_bridges": 43, "oxygens_on_one_Si": 10, "O_O_bonds": 0}, "structure_from_the_learned_potentials": {"cell_angstrom": [10.5, 10.5, 29.0], "elements": "Si Si Si Si O Si O O O O O O O O Si O Si O O O O Si Si O Si O Si Si O Si O Si O O Si O O Si Si O Si O O O Si O Si O O O O O O O O Si O O O Si O O O O O O Si O O O Si O O O O Hf Hf Hf O O Hf O Hf O Hf O O Hf O O Hf Hf O O Hf Hf O O Hf Hf O O O O Hf O O Hf O Hf O O Hf O O O O O O O Hf O O O O Hf Hf O O O O O Hf Hf O O O O O O O O Hf Hf O O O O O O Ti Ti Te Ti Ti O Ti O Te O O O O O O O Ti O", "tags": "101101010100101010011001100100000010100100011100110111110010110101011110122222222111122111122121111111221112212121212212111211212211122212122222111111111111111111111111", "positions_angstrom": [[5.139, 0.247, 13.604], [0.029, 0.477, 6.203], [4.165, 1.214, 10.93], [1.34, 1.04, 9.836], [0.359, 4.674, 5.564], [9.201, 2.428, 10.962], [9.82, 3.483, 7.586], [8.406, 1.296, 11.81], [0.684, 6.24, 7.774], [6.728, 0.058, 13.474], [0.181, 1.954, 5.552], [3.672, 9.9, 7.855], [0.175, 7.495, 10.002], [10.15, 7.222, 5.575], [4.377, 3.896, 9.512], [7.643, 7.976, 5.653], [10.345, 6.136, 9.138], [6.54, 6.491, 7.451], [8.519, 3.264, 5.283], [4.732, 10.374, 10.21], [2.733, 8.69, 10.061], [5.299, 6.483, 8.463], [2.772, 0.63, 7.254], [9.87, 7.124, 14.082], [8.233, 0.656, 13.274], [7.267, 3.893, 7.505], [9.726, 9.904, 8.724], [10.46, 3.927, 13.224], [4.418, 3.445, 7.954], [9.18, 8.419, 6.08], [9.658, 9.838, 5.404], [4.358, 3.107, 6.384], [4.987, 6.878, 5.372], [2.139, 1.494, 8.482], [1.781, 5.054, 11.045], [1.559, 10.446, 6.412], [4.345, 5.71, 16.252], [0.732, 6.16, 6.144], [6.57, 6.749, 5.863], [5.105, 7.958, 9.15], [3.713, 6.039, 6.035], [9.44, 8.628, 7.698], [3.912, 6.239, 7.639], [4.836, 2.55, 10.3], [4.062, 9.203, 9.29], [2.936, 8.136, 17.24], [8.556, 4.02, 8.46], [9.779, 0.637, 7.648], [4.599, 1.267, 12.494], [2.271, 6.577, 11.273], [2.232, 6.563, 5.642], [0.157, 1.981, 10.409], [5.313, 5.259, 9.57], [9.326, 10.015, 13.656], [8.343, 3.095, 9.769], [1.506, 7.979, 10.855], [7.074, 5.351, 5.212], [8.817, 5.601, 8.783], [9.4, 3.611, 12.071], [9.993, 3.36, 5.975], [0.499, 4.96, 10.065], [2.536, 1.112, 10.944], [3.708, 4.437, 5.687], [0.697, 10.079, 9.509], [3.584, 1.677, 6.295], [1.278, 4.617, 12.55], [7.146, 3.866, 5.881], [2.978, 4.241, 10.309], [5.947, 7.454, 17.584], [8.579, 10.008, 9.794], [5.031, 1.769, 16.302], [5.812, 2.971, 5.65], [2.215, 3.185, 18.956], [0.842, 6.58, 23.735], [7.846, 6.58, 23.728], [4.345, 10.461, 22.257], [6.094, 2.626, 23.358], [7.845, 10.463, 22.259], [6.095, 4.096, 21.965], [9.597, 6.625, 21.772], [9.594, 2.625, 23.364], [3.912, 2.88, 16.686], [4.364, 9.349, 18.275], [7.919, 4.96, 16.468], [0.888, 9.433, 17.493], [6.096, 6.624, 21.772], [9.595, 4.096, 21.974], [4.146, 4.069, 18.367], [6.062, 4.888, 18.2], [4.295, 5.384, 20.094], [7.7, 8.662, 17.563], [7.845, 5.211, 22.255], [7.841, 3.773, 23.785], [9.944, 3.289, 19.117], [0.845, 5.213, 22.26], [8.095, 4.158, 18.412], [4.597, 2.53, 19.541], [5.759, 7.489, 14.764], [0.818, 4.463, 18.149], [2.69, 1.385, 19.664], [0.609, 0.814, 15.801], [0.806, 8.853, 15.567], [2.591, 1.376, 21.775], [2.594, 9.349, 21.974], [9.507, 1.386, 19.657], [0.853, 0.585, 20.17], [7.839, 7.68, 19.472], [0.843, 10.463, 22.261], [6.096, 1.373, 21.775], [6.102, 6.555, 19.549], [2.591, 6.627, 21.777], [2.615, 5.577, 18.086], [4.345, 5.212, 22.256], [7.754, 5.252, 20.118], [4.346, 6.578, 23.73], [0.844, 6.077, 16.285], [9.594, 9.348, 21.969], [4.346, 3.771, 23.783], [4.263, 0.042, 20.09], [6.096, 9.345, 21.968], [6.141, 1.034, 19.574], [7.965, 0.194, 20.219], [7.529, 2.379, 19.107], [0.844, 1.331, 23.735], [5.157, 0.805, 17.581], [9.784, 7.071, 19.587], [2.594, 2.625, 23.361], [2.567, 0.035, 18.11], [7.843, 9.022, 23.785], [0.842, 9.023, 23.786], [0.874, 5.594, 20.078], [2.945, 7.137, 14.43], [2.619, 6.829, 19.73], [2.593, 7.876, 23.362], [4.345, 9.02, 23.784], [0.845, 3.773, 23.788], [8.044, 7.28, 16.05], [7.845, 1.33, 23.734], [4.341, 7.896, 19.675], [4.344, 1.329, 23.73], [2.595, 4.098, 21.972], [9.594, 1.376, 21.778], [6.095, 7.874, 23.358], [9.594, 7.874, 23.358], [6.301, 9.651, 18.725], [9.559, 4.576, 14.46], [1.135, 8.133, 19.34], [8.458, 1.832, 14.416], [6.361, 2.57, 15.917], [4.629, 0.797, 15.047], [9.172, 1.099, 16.207], [0.134, 8.742, 13.862], [4.485, 7.459, 13.404], [7.683, 3.574, 15.171], [9.566, 6.191, 15.598], [6.522, 4.856, 14.56], [2.737, 6.604, 16.251], [4.315, 9.345, 13.345], [1.784, 2.176, 15.263], [1.083, 8.699, 12.259], [0.598, 2.54, 13.816], [10.007, 0.474, 17.93], [8.801, 2.743, 16.77], [7.934, 10.34, 16.445], [1.115, 3.464, 16.412], [9.684, 8.376, 17.933], [6.258, 6.087, 16.004], [9.608, 5.664, 18.154]]}, "structure_after_r2SCAN": {"cell_angstrom": [10.5, 10.5, 29.0], "elements": "Si Si Si Si O Si O O O O O O O O Si O Si O O O O Si Si O Si O Si Si O Si O Si O O Si O O Si Si O Si O O O Si O Si O O O O O O O O Si O O O Si O O O O O O Si O O O Si O O O O Hf Hf Hf O O Hf O Hf O Hf O O Hf O O Hf Hf O O Hf Hf O O Hf Hf O O O O Hf O O Hf O Hf O O Hf O O O O O O O Hf O O O O Hf Hf O O O O O Hf Hf O O O O O O O O Hf Hf O O O O O O Ti Ti Te Ti Ti O Ti O Te O O O O O O O Ti O", "tags": "101101010100101010011001100100000010100100011100110111110010110101011110122222222111122111122121111111221112212121212212111211212211122212122222111111111111111111111111", "positions_angstrom": [[5.342, -0.206, 13.296], [0.029, 0.477, 6.203], [4.249, 1.161, 10.888], [1.397, 0.962, 9.817], [0.359, 4.674, 5.564], [9.236, 2.298, 10.845], [9.82, 3.483, 7.586], [8.43, 1.187, 11.68], [0.684, 6.24, 7.774], [6.925, -0.342, 13.174], [0.181, 1.954, 5.552], [3.672, 9.9, 7.855], [0.236, 7.466, 10.029], [10.15, 7.222, 5.575], [4.433, 3.87, 9.497], [7.643, 7.976, 5.653], [10.345, 6.14, 9.13], [6.54, 6.491, 7.451], [8.519, 3.264, 5.283], [4.85, 10.383, 10.109], [2.832, 8.692, 10.03], [5.299, 6.483, 8.463], [2.772, 0.63, 7.254], [10.466, 6.8, 13.887], [8.429, 0.218, 12.949], [7.267, 3.893, 7.505], [9.726, 9.904, 8.724], [10.735, 3.66, 12.99], [4.418, 3.445, 7.954], [9.18, 8.419, 6.08], [9.658, 9.838, 5.404], [4.358, 3.107, 6.384], [4.987, 6.878, 5.372], [2.139, 1.494, 8.482], [1.844, 5.021, 10.907], [1.559, 10.446, 6.412], [4.888, 5.109, 15.693], [0.732, 6.16, 6.144], [6.57, 6.749, 5.863], [5.162, 7.952, 9.146], [3.713, 6.039, 6.035], [9.44, 8.628, 7.698], [3.912, 6.239, 7.639], [4.888, 2.557, 10.356], [4.14, 9.206, 9.245], [3.348, 7.315, 17.172], [8.556, 4.02, 8.46], [9.779, 0.637, 7.648], [4.71, 1.017, 12.453], [2.39, 6.522, 11.128], [2.232, 6.563, 5.642], [0.225, 1.922, 10.354], [5.343, 5.25, 9.57], [9.434, 9.475, 13.26], [8.351, 3.066, 9.745], [1.625, 7.939, 10.769], [7.074, 5.351, 5.212], [8.817, 5.601, 8.783], [9.512, 3.446, 11.999], [9.993, 3.36, 5.975], [0.507, 4.938, 10.018], [2.618, 1.041, 10.92], [3.708, 4.437, 5.687], [0.772, 10.014, 9.449], [3.584, 1.677, 6.295], [1.441, 4.551, 12.419], [7.146, 3.866, 5.881], [2.997, 4.175, 10.19], [6.383, 6.77, 17.216], [8.667, 9.999, 9.837], [5.408, 1.092, 15.98], [5.812, 2.971, 5.65], [2.696, 2.41, 18.647], [1.397, 5.821, 23.336], [8.4, 5.821, 23.329], [4.9, 9.702, 21.859], [6.649, 1.867, 22.959], [8.4, 9.704, 21.86], [6.65, 3.337, 21.566], [10.152, 5.866, 21.374], [10.149, 1.866, 22.966], [4.349, 2.222, 16.426], [4.904, 8.606, 17.932], [7.985, 4.283, 16.215], [1.388, 8.698, 17.45], [6.651, 5.865, 21.374], [10.15, 3.338, 21.575], [4.642, 3.28, 18.148], [6.521, 4.072, 18.146], [4.725, 4.662, 19.768], [8.18, 7.952, 17.221], [8.4, 4.452, 21.856], [8.396, 3.014, 23.386], [10.452, 2.568, 18.739], [1.4, 4.454, 21.862], [8.561, 3.445, 18.019], [5.087, 1.743, 19.291], [6.214, 7.009, 14.202], [1.341, 3.672, 17.743], [3.226, 0.615, 19.284], [0.781, 0.162, 14.799], [1.241, 8.34, 15.533], [3.146, 0.618, 21.377], [3.148, 8.59, 21.575], [10.05, 0.67, 19.249], [1.376, -0.271, 19.727], [8.275, 6.944, 19.098], [1.398, 9.704, 21.862], [6.651, 0.614, 21.376], [6.555, 5.853, 19.173], [3.146, 5.868, 21.378], [3.173, 4.77, 17.679], [4.9, 4.453, 21.858], [8.505, 4.593, 19.731], [4.901, 5.819, 23.332], [1.491, 5.379, 15.869], [10.149, 8.589, 21.57], [4.9, 3.012, 23.385], [4.808, -0.731, 19.714], [6.65, 8.586, 21.57], [6.689, 0.305, 19.197], [8.542, -0.559, 19.799], [8.071, 1.647, 18.757], [1.399, 0.572, 23.337], [5.701, 0.144, 17.254], [10.183, 6.197, 19.21], [3.149, 1.866, 22.962], [3.147, -0.695, 17.726], [8.398, 8.263, 23.387], [1.396, 8.264, 23.387], [1.39, 4.79, 19.643], [3.423, 6.86, 14.242], [3.115, 6.084, 19.288], [3.148, 7.117, 22.963], [4.9, 8.261, 23.386], [1.4, 3.014, 23.389], [8.506, 6.629, 15.678], [8.4, 0.572, 23.336], [4.866, 7.152, 19.357], [4.899, 0.57, 23.331], [3.15, 3.339, 21.573], [10.149, 0.617, 21.38], [6.65, 7.115, 22.959], [10.148, 7.116, 22.96], [6.818, 8.938, 18.365], [9.978, 4.152, 14.368], [1.534, 7.34, 19.157], [8.834, 1.279, 14.159], [6.666, 1.91, 15.402], [4.863, 0.053, 14.835], [9.606, 0.485, 15.828], [0.469, 8.573, 13.798], [4.806, 7.02, 12.986], [8.024, 2.988, 14.856], [10.158, 5.775, 15.3], [7.031, 4.299, 14.032], [3.25, 5.969, 15.899], [4.634, 8.884, 12.823], [2.074, 1.5, 14.64], [1.387, 8.632, 12.246], [1.005, 2.252, 13.295], [10.658, -0.097, 17.443], [9.197, 2.144, 16.416], [8.454, 9.676, 16.16], [1.469, 2.531, 16.048], [10.132, 7.634, 17.648], [6.682, 5.526, 15.383], [10.133, 4.915, 17.588]]}, "run_times": ["melt and quench of 2 cells with the learned potential PET-MAD, 64 runs (168 atoms): 2,744 to 5,994 s each on 4 vCPUs (AMD EPYC, Intel Xeon).", "r²SCAN relaxation, 128 runs (168 atoms): 97 to 1,153 s each on 16 vCPUs (AMD EPYC, Intel Xeon).", "HSE06 single point, 4 runs (168 atoms): 422 to 689 s each on 16 vCPUs (AMD EPYC, Intel Xeon)."]}